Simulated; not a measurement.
{"material": "amorphous PrScO₃ on GaN", "family": "amorphous insulators on GaN and silicon carbide", "design": {"channel": "GaN", "host": "Sc", "guest": "Pr", "share": 0.5, "nitrogen": 0}, "what": "one cell of amorphous PrScO₃", "formula": "Pr20Sc20O60", "method": "Quenched from the melt with the learned potential PET-MAD, which also gave the vibrations, and relaxed with its cell in r²SCAN (our DFT code). The gap with vibrations is from one snapshot, so its difference from the gap at rest is noisy. A gap is at Γ. It passes over one filled level for every 20 anions, and up to as many empty ones that are spread over fewer than ten atoms. The optical permittivity is from r²SCAN in VASP.", "check_against_measurements": {"summary": "Barriers for holes were compared with 18 photoemission values from three groups, mostly of simple oxides on GaN. A change of insulator within one group's values was 0.63 eV off, against 1.03 eV for predicting no change, but among the metal oxides alone it was hardly better than predicting no change. Barriers for electrons failed the same check (1.6 eV off, no better than no change), and oxynitrides, the interface's own dipole and the other properties are unchecked.", "properties": {"barrier for holes": {"bar": "missed, with an error in a change of 0.63 eV, where 0.5 was allowed and predicting no change gives 1.03", "least_change_taken_as_resolved": "0.65 eV"}}, "failed": {"barrier for electrons": "an error in a change of 1.63 eV, against a bar of 0.50 and 1.60 for predicting no change"}}, "known_limit": "Against 12 measured cases on GaN and SiC, ten of this method's conduction edges were within about 0.8 eV, as often high as low. MgO's was about 3 eV too low, and that of an oxide of Al and Ti 1.5 eV too high. So a change in the barrier for electrons between insulators was no better than predicting none. Where our DFT code holds a lanthanide's 4f shell in the core, it uses pslibrary's PAW files with an added f projector. That projector was set by agreement with VASP, so a repeat in VASP isn't wholly independent.", "caveats": ["The learned potential treated Pr as La. DFT has Pr with its 4f shell in the core, so the edges leave out any 4f levels.", "By our own rule, a cell is partly crystallised if its cations' strongest Bragg peak is over half a perfect crystal's. Glassy ones have 0.15 to 0.4 of it, and some lie between.", "The hybrid's gaps of these glasses can miss those of real films by about 2 eV either way. Silica's is 9.9 eV against a measured 8.9 (Afanas'ev and Stesmans, 2000), and MgO's barriers on GaN are 2.3 eV for holes and 0.1 for electrons, against a measured 1.2 and 2.8 (Supardan and colleagues, 2019)."], "quench_ps": 13.8, "partly_crystallised": false, "density_g_cm3": 5.163, "optical_permittivity_zz": 4.098, "gap_ev": {"r2scan": 3.947, "hse06": 4.929, "dielectric_dependent_pbe0": 5.613, "dielectric_dependent_pbe0_with_vibrations": 5.415}, "cations": {"Pr": {"anions_around": 6.5, "median_bond_angstrom": 2.448}, "Sc": {"anions_around": 5.55, "median_bond_angstrom": 2.094}}, "largest_force_left_ev_angstrom": 0.043, "structure_from_learned_potential": {"lattice_angstrom": [[11.51, 0.0, 0.0], [0.0, 11.51, 0.0], [0.0, 0.0, 11.51]], "sites_fractional": [["O", 0.2343, 0.5284, 0.6096], ["Pr", 0.2147, 0.7407, 0.3029], ["Pr", 0.2973, 0.4251, 0.4332], ["Pr", 0.819, 0.75, 0.3832], ["O", 0.1808, 0.5917, 0.8548], ["O", 0.3863, 0.5596, 0.0133], ["O", 0.1434, 0.0434, 0.8092], ["Pr", 0.6559, 0.8834, 0.6463], ["Pr", 0.0227, 0.9345, 0.5962], ["Sc", 0.1152, 0.4804, 0.1943], ["O", 0.4653, 0.2882, 0.913], ["O", 0.4377, 0.5701, 0.7552], ["Pr", 0.3391, 0.2434, 0.0965], ["Sc", 0.0003, 0.9853, 0.9024], ["O", 0.7446, 0.5729, 0.2734], ["O", 0.7553, 0.3572, 0.1172], ["O", 0.9774, 0.6043, 0.7279], ["O", 0.6335, 0.5228, 0.9934], ["Pr", 0.7861, 0.547, 0.7086], ["O", 0.8458, 0.1831, 0.2561], ["Sc", 0.4927, 0.7866, 0.4031], ["Pr", 0.3304, 0.4137, 0.8274], ["O", 0.9568, 0.6697, 0.9551], ["O", 0.8142, 0.9033, 0.5396], ["O", 0.0217, 0.7736, 0.4541], ["Sc", 0.0152, 0.4876, 0.8706], ["O", 0.8157, 0.9444, 0.2944], ["Sc", 0.5215, 0.6087, 0.6017], ["O", 0.5059, 0.9342, 0.5225], ["Pr", 0.5304, 0.5585, 0.1905], ["O", 0.4026, 0.1751, 0.4896], ["O", 0.5963, 0.9242, 0.9494], ["Sc", 0.0062, 0.2556, 0.3365], ["O", 0.9116, 0.308, 0.479], ["O", 0.6407, 0.6896, 0.7276], ["O", 0.6243, 0.1421, 0.3733], ["O", 0.3822, 0.085, 0.2354], ["Pr", 0.5392, 0.0938, 0.8572], ["O", 0.1214, 0.8488, 0.9465], ["O", 0.0191, 0.4405, 0.0423], ["O", 0.9631, 0.1584, 0.904], ["Sc", 0.0427, 0.2697, 0.5892], ["Sc", 0.6746, 0.2608, 0.2443], ["O", 0.867, 0.7443, 0.1673], ["Sc", 0.0428, 0.7389, 0.8216], ["O", 0.3282, 0.8899, 0.395], ["Pr", 0.0576, 0.6013, 0.5394], ["O", 0.9414, 0.8786, 0.7812], ["O", 0.589, 0.7323, 0.1066], ["Pr", 0.808, 0.089, 0.4527], ["O", 0.8455, 0.4431, 0.8759], ["O", 0.6762, 0.3653, 0.3766], ["Sc", 0.9636, 0.0144, 0.2285], ["O", 0.1554, 0.5503, 0.3614], ["O", 0.6267, 0.7199, 0.4919], ["O", 0.2316, 0.2645, 0.6989], ["O", 0.3136, 0.7822, 0.1292], ["O", 0.0036, 0.068, 0.4], ["O", 0.3967, 0.7282, 0.5812], ["Pr", 0.8149, 0.2351, 0.7681], ["O", 0.4154, 0.6463, 0.3301], ["O", 0.5306, 0.3182, 0.1496], ["O", 0.6976, 0.2039, 0.9306], ["O", 0.3766, 0.9992, 0.7212], ["O", 0.7023, 0.3744, 0.6696], ["Pr", 0.7277, 0.8842, 0.1182], ["Sc", 0.2721, 0.9374, 0.8614], ["Sc", 0.8239, 0.4539, 0.3764], ["Sc", 0.4865, 0.0431, 0.3788], ["O", 0.8575, 0.5683, 0.5017], ["Pr", 0.4416, 0.9152, 0.1123], ["Sc", 0.2593, 0.6737, 0.0027], ["O", 0.1501, 0.2662, 0.4454], ["Pr", 0.5353, 0.6836, 0.9077], ["O", 0.02, 0.3479, 0.748], ["Pr", 0.5827, 0.2869, 0.5377], ["O", 0.3471, 0.7734, 0.872], ["O", 0.9561, 0.1314, 0.6398], ["Pr", 0.9248, 0.2633, 0.0722], ["Sc", 0.3343, 0.8902, 0.5774], ["O", 0.1275, 0.6476, 0.1335], ["Pr", 0.2072, 0.064, 0.3454], ["O", 0.9212, 0.9545, 0.0594], ["O", 0.4795, 0.4565, 0.5274], ["O", 0.0925, 0.8961, 0.2268], ["O", 0.2566, 0.3815, 0.2222], ["O", 0.2073, 0.0178, 0.5475], ["O", 0.1754, 0.7956, 0.6783], ["Sc", 0.117, 0.2154, 0.831], ["O", 0.9651, 0.4125, 0.2664], ["O", 0.6647, 0.1048, 0.6772], ["O", 0.077, 0.1629, 0.1971], ["Sc", 0.6184, 0.3486, 0.9961], ["Sc", 0.3056, 0.1327, 0.6258], ["Pr", 0.8256, 0.5564, 0.0792], ["O", 0.5562, 0.9034, 0.2858], ["Sc", 0.2867, 0.6617, 0.7169], ["O", 0.3596, 0.0414, 0.97], ["O", 0.2071, 0.3004, 0.946], ["Sc", 0.0177, 0.7875, 0.0895]]}, "structure_after_r2scan": {"lattice_angstrom": [[11.316, -0.307, -0.272], [-0.307, 11.539, -0.393], [-0.272, -0.393, 11.549]], "sites_fractional": [["O", 0.2146, 0.5248, 0.6066], ["Pr", 0.2065, 0.7536, 0.3065], ["Pr", 0.2975, 0.4637, 0.4267], ["Pr", 0.8279, 0.7572, 0.3787], ["O", 0.1664, 0.5919, 0.8558], ["O", 0.3796, 0.554, 0.0083], ["O", 0.135, 0.0349, 0.8038], ["Pr", 0.7004, 0.8739, 0.6581], ["Pr", 0.0312, 0.9397, 0.6079], ["Sc", 0.1103, 0.4879, 0.1872], ["O", 0.4878, 0.2814, 0.8517], ["O", 0.4256, 0.5785, 0.7577], ["Pr", 0.305, 0.2266, 0.1131], ["Sc", 0.9896, 0.9817, 0.9038], ["O", 0.739, 0.58, 0.2635], ["O", 0.7439, 0.3674, 0.1276], ["O", 0.9595, 0.591, 0.7202], ["O", 0.6214, 0.5168, 0.9865], ["Pr", 0.7715, 0.5252, 0.6852], ["O", 0.8396, 0.1844, 0.2461], ["Sc", 0.5048, 0.7826, 0.3971], ["Pr", 0.3397, 0.4114, 0.8377], ["O", 0.9436, 0.6683, 0.9504], ["O", 0.832, 0.9171, 0.5298], ["O", 0.0292, 0.7834, 0.4495], ["Sc", 0.0016, 0.4879, 0.867], ["O", 0.8319, 0.9504, 0.2972], ["Sc", 0.5145, 0.6282, 0.6111], ["O", 0.5331, 0.9296, 0.5303], ["Pr", 0.5221, 0.5491, 0.1823], ["O", 0.4109, 0.1489, 0.5101], ["O", 0.5872, 0.917, 0.9758], ["Sc", 0.0254, 0.2709, 0.3344], ["O", 0.9341, 0.3188, 0.4735], ["O", 0.6477, 0.6827, 0.737], ["O", 0.6305, 0.1486, 0.3743], ["O", 0.3863, 0.0855, 0.2504], ["Pr", 0.5497, 0.0804, 0.8728], ["O", 0.1113, 0.8543, 0.9448], ["O", 0.0037, 0.4399, 0.0342], ["O", 0.963, 0.153, 0.9061], ["Sc", 0.0616, 0.2842, 0.5922], ["Sc", 0.6596, 0.2518, 0.229], ["O", 0.8704, 0.7443, 0.1686], ["Sc", 0.0235, 0.7354, 0.8161], ["O", 0.3466, 0.8959, 0.3978], ["Pr", 0.0474, 0.6114, 0.5364], ["O", 0.9187, 0.8726, 0.7732], ["O", 0.5914, 0.7197, 0.1135], ["Pr", 0.8252, 0.102, 0.4462], ["O", 0.8222, 0.4345, 0.8581], ["O", 0.6506, 0.3757, 0.3503], ["Sc", 0.9773, 0.0231, 0.2242], ["O", 0.1436, 0.5682, 0.3584], ["O", 0.6299, 0.7205, 0.4985], ["O", 0.2268, 0.261, 0.701], ["O", 0.3214, 0.7706, 0.1443], ["O", 0.0195, 0.0931, 0.3917], ["O", 0.381, 0.7336, 0.5916], ["Pr", 0.8176, 0.227, 0.7688], ["O", 0.4132, 0.6353, 0.3376], ["O", 0.5152, 0.2914, 0.1176], ["O", 0.7159, 0.2045, 0.9481], ["O", 0.3849, 0.9964, 0.7389], ["O", 0.7238, 0.3315, 0.6302], ["Pr", 0.7268, 0.8794, 0.13], ["Sc", 0.2636, 0.934, 0.8645], ["Sc", 0.8122, 0.4575, 0.3489], ["Sc", 0.4986, 0.0323, 0.3879], ["O", 0.8477, 0.5698, 0.4871], ["Pr", 0.432, 0.9222, 0.1175], ["Sc", 0.2561, 0.6701, 0.0066], ["O", 0.1749, 0.2826, 0.4436], ["Pr", 0.5349, 0.6881, 0.9135], ["O", 0.0212, 0.3445, 0.7591], ["Pr", 0.5681, 0.2989, 0.5108], ["O", 0.3425, 0.7771, 0.8901], ["O", 0.9676, 0.1407, 0.6335], ["Pr", 0.9061, 0.2613, 0.0738], ["Sc", 0.3664, 0.9006, 0.5781], ["O", 0.1194, 0.6523, 0.1297], ["Pr", 0.2232, 0.0774, 0.3733], ["O", 0.9175, 0.9507, 0.0575], ["O", 0.484, 0.4711, 0.5361], ["O", 0.1028, 0.9073, 0.2265], ["O", 0.2564, 0.399, 0.2212], ["O", 0.2207, 0.0124, 0.5614], ["O", 0.145, 0.7766, 0.69], ["Sc", 0.112, 0.2103, 0.8296], ["O", 0.9647, 0.4128, 0.2565], ["O", 0.6813, 0.063, 0.7276], ["O", 0.0897, 0.1733, 0.1886], ["Sc", 0.6161, 0.343, 0.9826], ["Sc", 0.3216, 0.1326, 0.6543], ["Pr", 0.8175, 0.5572, 0.07], ["O", 0.5677, 0.9018, 0.2856], ["Sc", 0.2724, 0.6583, 0.7244], ["O", 0.3481, 0.0434, 0.983], ["O", 0.2186, 0.2928, 0.9482], ["Sc", 0.0147, 0.7902, 0.0857]]}, "run_times": ["r²SCAN and HSE06 on the channel's crystal in our DFT code (4 atoms): 11 s on 16 vCPUs (Intel Xeon).", "melt, quench and vibrations of the glass with PET-MAD, 6 runs (100 atoms): 1,137 to 1,873 s each on 4 vCPUs (AMD EPYC).", "r²SCAN relaxation of the glass in our DFT code, 6 runs (100 atoms): 217 to 840 s each on 16 vCPUs (Intel Xeon).", "levels of the glass in our DFT code, once with HSE06 and twice with dielectric-dependent PBE0, 6 runs (100 atoms): 319 to 1,586 s each on 16 vCPUs (Intel Xeon).", "melt and quench of the insulator on the channel with PET-MAD, 10 runs (282 atoms): 1,145 to 1,337 s each on 16 vCPUs (AMD EPYC).", "r²SCAN relaxation of the stack in our DFT code, 10 runs (372 atoms): 489 to 1,233 s each on 16 vCPUs (Intel Xeon)."]}